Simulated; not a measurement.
{"formula": "KInZrBr6", "space_group": "P-31c", "property": "electric field gradients and quadrupole couplings", "method": {"name": "r²SCAN+rVV10", "program": "dft", "known_error": "In our tests on 74 crystals, 83 quadrupole couplings of various elements lay typically 10% from the measured ones, and within 25% four times in five, though small ones can be far off."}, "notes": ["The gradients are for atoms at rest. Vzz is the tensor's principal value of largest size. A coupling is the size of eQVzz/h, for the isotope's tabulated quadrupole moment Q (Stone, IAEA, INDC(NDS)-0833, 2021).", "Spin–orbit coupling is left out, which can move the gradients at and beside In. In our tests it moved some heavy elements' by next to nothing, and Bi's in Bi₂Se₃ by over half.", "The remaining notes are on the crystal's structure and ground state.", "The gap of a halide in r²SCAN+rVV10 is typically 25 to 35% too narrow, by our tests."], "caution": "Some of these results are doubtful; see the notes after them.", "structure": {"cell": {"a": 7.762, "c": 12.317}, "sites": [["K", "2b", 0, 0, 0], ["In", "2c", "1/3", "2/3", 0.25], ["Zr", "2d", "2/3", "1/3", 0.25], ["Br", "12i", 0.0548, 0.3895, 0.6271]], "relaxed_in": "r²SCAN+rVV10", "starting_structure": "a calculated one from the Alexandria database"}, "values": {"sites": {"K": {"Vzz_1e21_V_per_m2": 0.62, "asymmetry": 0.0, "isotope": "39K", "quadrupole_coupling_size_MHz": 0.899, "highest_NQR_line_MHz": 0.449}, "In": {"Vzz_1e21_V_per_m2": 2.19, "asymmetry": 0.0, "isotope": "115In", "quadrupole_coupling_size_MHz": 40.9, "highest_NQR_line_MHz": 6.82}, "Zr": {"Vzz_1e21_V_per_m2": 0.32, "asymmetry": 0.0, "isotope": "91Zr", "quadrupole_coupling_size_MHz": 1.36, "highest_NQR_line_MHz": 0.407}, "Br": {"Vzz_1e21_V_per_m2": 11.9, "asymmetry": 0.94, "Vzz_axis": "towards a neighbouring Zr", "isotope": "79Br", "quadrupole_coupling_size_MHz": 88.8, "highest_NQR_line_MHz": 50.5}}}, "ground_state": {"method": "r²SCAN+rVV10", "program": "dft", "energy_above_hull_meV_per_atom": 51, "magnetic_order": "none"}, "notes_on_the_results": {"notes": ["By Löwdin's projections, Br's p orbital along the axis of Vzz holds 1.73 electrons, and the two across it 1.84 each on average. These counts move charge from anions to cations, so they compare only between sites with like neighbours, and to about 0.03 electron. In our tests an imbalance of under 0.2 electron followed the gradient poorly.", "Where the asymmetry is near 1, Vzz's sign and axis say little."]}, "run_times": {"this_property": ["r²SCAN+rVV10 single point with electric field gradients (18 atoms, 75 k-points): 5 s on 16 vCPUs (AMD EPYC).", "r²SCAN+rVV10 single point (18 atoms, 75 k-points): 21 s on 16 vCPUs (Intel Xeon).", "Together these used 6.9 vCPU-minutes."]}}